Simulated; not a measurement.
{"material": "amorphous SiO₂/largely crystalline HfO₂ with an oxide layer of 50% Lu and 50% Mg", "family": "dipole layers between amorphous silica and largely crystalline hafnia", "design": {"dopant": "Mg", "codopant": "Lu", "share": 50}, "added_cations_1e14_per_cm2": {"Lu": 3.63, "Mg": 3.63}, "method": "Learned potentials made this structure. NEP89 quenched the two films, and PET-MAD relaxed them, and then, with every mass set to 25 u, melted the middle of the stack at 5000 K, held it at 3200 K for 4.5 ps, cooled it to 1400 K in 9 ps and then to 100 K, and relaxed it. r²SCAN at 500 eV (PAW, Γ point, dipole correction) then relaxed it for up to 12 steps, towards 0.12 eV/Å. Atoms tagged 0 stayed where the potentials put them, and those tagged 2 moved as one body. The undoped stacks' and crystalline oxides' values were calculated beforehand in the DFT code, with the same PAW files. A threshold shift is the vacuum step of a blank, which is the same stack with a layer of HfO₂, less this stack's.", "check_against_measurements": "This method missed its check: for six elements, differences between mean shifts were 0.32 V off, where 0.25 was allowed and predicting no change gives 0.44. That supports a large change's direction, and not its size. The other quantities are unchecked. No measured shift was compared for Lu.", "limits": "There is no silicon channel, gate metal or fixed charge, and the layer was put at the interface by hand. The potentials have no explicit long-range electrostatics. PET-MAD's energies favour large dipoles more than r²SCAN's do, so it probably exaggerates differences between layers. The slab's free faces can set its gap. The melt's height is fixed by an assumed volume for each oxide, which the added thickness mostly repeats.", "note": "This is one small glass. Its step scatters from glass to glass by 0.6 to 1.2 V, depending on the layer, so only the mean of many is a prediction. A state's shares are as the DFT code divides it among the atoms, and another division would give other shares.", "zero_of_the_shifts": "The blank only adds HfO₂ to HfO₂, which should shift nothing, yet its vacuum step lies 0.26 ± 0.05 V from that of the stack with no layer, for an unknown cause. So the zero of these shifts is unsure by about that much, and those from the blank were mostly more negative than the measured ones.", "threshold_shift_of_all_cells_V": {"mean": -0.289, "standard_error": 0.077, "cells": 128, "mean_from_the_stack_with_no_layer": -0.025}, "r2SCAN": {"vacuum_step_hafnia_less_silica_eV": -1.788, "slab_gap_eV": 3.627, "highest_filled_state_shares": {"O": 0.94, "Si": 0.03, "Hf": 0.01, "Mg": 0.01, "Lu": 0.01}, "lowest_empty_state_shares": {"O": 0.39, "Si": 0.0, "Hf": 0.61, "Mg": 0.0, "Lu": 0.0}, "threshold_shift_V": 0.422, "largest_force_left_eV_per_angstrom": 0.176, "dopants": {"Lu": {"effective_coordination_number": 5.25, "oxygen_bond_angstrom": 2.209, "share_of_its_oxygens_on_Si": 0.53, "share_of_its_oxygens_on_Hf": 0.53}, "Mg": {"effective_coordination_number": 4.36, "oxygen_bond_angstrom": 2.026, "share_of_its_oxygens_on_Si": 0.5, "share_of_its_oxygens_on_Hf": 0.56}}, "Si_O_Si_bridges": 42, "oxygens_on_one_Si": 12, "O_O_bonds": 0}, "structure_from_the_learned_potentials": {"cell_angstrom": [10.5, 10.5, 29.0], "elements": "O O O O O Si Si O Si Si Si Si O O O O O O Si O O O Si O Si Si O Si Si O O O O O O Si O O O O Si O O O O Si Si Si O O O Si Si Si O O O O O O O Si O O O Si O O Si Si O O Hf O O O Hf Hf O O O O Hf O O Hf O O Hf O Hf O O O Hf O O O O O Hf Hf O O O O O O O Hf O O O O O O O Hf Hf Hf Hf O O O O O Hf O O Hf Hf O O Hf Hf O O Hf Hf O Hf Hf O O Mg O Lu O Lu O O Mg O Mg O Lu O Lu O Mg O O", "tags": "000111011101001011000011101100111010001100010100101011000010011110001111122112112121112111222211122221122222211211121122211122222212112112111221111111111111111111", "positions_angstrom": [[0.65, 7.372, 8.896], [7.923, 1.244, 9.124], [8.606, 9.774, 6.112], [8.382, 8.587, 14.851], [2.668, 10.294, 11.402], [7.356, 7.3, 10.152], [7.054, 9.508, 6.554], [7.151, 6.278, 11.419], [8.013, 2.824, 9.557], [5.66, 5.949, 12.141], [3.577, 5.791, 7.486], [3.218, 9.725, 12.812], [9.646, 9.429, 8.419], [1.666, 3.479, 5.56], [6.149, 8.335, 10.356], [0.365, 2.667, 7.658], [8.872, 7.841, 10.391], [2.02, 6.921, 11.092], [6.63, 6.561, 7.29], [2.725, 1.775, 7.181], [2.504, 6.864, 6.887], [7.392, 6.573, 8.734], [8.811, 9.792, 15.8], [10.354, 9.448, 19.286], [6.173, 2.935, 12.189], [6.426, 0.661, 8.862], [5.724, 0.339, 10.287], [10.172, 2.482, 11.79], [10.016, 9.482, 6.851], [9.395, 3.806, 5.787], [9.316, 2.957, 10.498], [6.739, 3.098, 10.58], [4.762, 9.443, 12.426], [0.58, 0.2, 6.668], [7.338, 9.637, 12.233], [1.262, 1.297, 7.671], [8.175, 3.65, 8.1], [7.003, 2.709, 5.86], [4.958, 1.96, 12.522], [4.519, 6.107, 10.977], [0.353, 3.848, 6.511], [1.536, 0.612, 9.099], [5.041, 6.431, 7.578], [0.956, 1.677, 11.269], [3.737, 4.37, 6.741], [1.438, 7.246, 12.608], [5.783, 1.675, 6.17], [3.136, 2.977, 6.176], [7.376, 2.544, 13.208], [4.432, 2.27, 5.443], [8.266, 9.404, 17.355], [7.929, 3.869, 6.513], [2.997, 5.741, 10.534], [1.355, 0.258, 10.64], [6.676, 9.743, 8.127], [6.801, 7.912, 6.384], [5.627, 1.62, 7.804], [6.175, 0.134, 5.728], [5.637, 6.851, 13.449], [0.434, 5.36, 7.128], [0.163, 8.031, 6.434], [10.168, 8.485, 9.624], [0.339, 9.486, 10.7], [5.648, 4.422, 12.605], [2.432, 8.365, 13.246], [0.928, 6.899, 7.34], [2.892, 5.455, 8.918], [7.207, 5.324, 6.403], [5.973, 9.62, 11.367], [1.673, 4.37, 12.711], [2.496, 4.391, 11.313], [1.692, 5.831, 13.418], [8.422, 5.491, 16.036], [1.641, 0.189, 21.544], [10.386, 8.294, 23.555], [7.187, 4.223, 19.27], [3.407, 7.856, 18.329], [3.389, 1.606, 22.028], [8.298, 0.71, 15.204], [6.973, 9.38, 19.516], [6.89, 0.236, 23.499], [6.753, 6.716, 16.247], [10.387, 6.854, 22.031], [7.625, 3.667, 16.413], [2.957, 0.238, 14.064], [1.467, 5.365, 19.355], [5.137, 7.969, 21.741], [3.349, 6.259, 19.865], [2.041, 4.14, 15.835], [2.076, 9.273, 17.592], [5.138, 9.442, 23.13], [8.649, 5.44, 21.545], [3.388, 0.237, 23.501], [8.635, 7.966, 21.743], [5.18, 10.486, 19.378], [5.31, 1.231, 17.802], [10.366, 4.66, 16.057], [6.884, 8.295, 23.557], [5.138, 2.72, 21.738], [6.889, 5.485, 23.5], [5.138, 4.192, 23.128], [1.73, 10.453, 19.453], [6.913, 6.706, 19.797], [10.391, 5.486, 23.505], [3.388, 5.487, 23.502], [3.389, 8.296, 23.555], [8.649, 0.189, 21.545], [1.64, 5.439, 21.546], [10.39, 0.234, 23.502], [0.07, 2.531, 18.022], [8.658, 1.668, 18.016], [8.638, 2.718, 21.742], [8.811, 6.701, 17.799], [10.43, 6.64, 19.944], [1.664, 1.259, 17.953], [1.637, 7.967, 21.744], [0.247, 2.108, 16.004], [5.3, 5.272, 19.438], [3.386, 6.857, 22.03], [6.886, 6.856, 22.031], [1.638, 9.442, 23.13], [5.066, 9.038, 17.803], [6.86, 1.418, 19.876], [9.631, 1.549, 12.98], [5.143, 0.193, 21.544], [10.39, 3.045, 23.552], [8.638, 9.441, 23.13], [6.886, 3.046, 23.554], [1.641, 2.717, 21.741], [1.64, 4.191, 23.13], [8.71, 5.549, 19.49], [3.39, 3.045, 23.554], [10.46, 1.412, 19.872], [6.738, 2.624, 18.061], [6.887, 1.608, 22.029], [4.897, 3.685, 18.408], [1.916, 3.856, 18.016], [8.641, 4.191, 23.129], [6.758, 7.885, 17.946], [3.402, 9.167, 19.818], [8.615, 0.102, 19.358], [10.389, 1.604, 22.028], [5.139, 5.442, 21.544], [3.432, 1.277, 19.853], [5.117, 6.235, 15.209], [2.279, 3.41, 13.846], [8.377, 7.459, 13.12], [8.428, 5.58, 14.15], [9.048, 2.761, 14.755], [0.129, 3.886, 12.498], [10.155, 4.197, 19.158], [7.903, 0.633, 13.249], [10.437, 9.683, 16.051], [3.715, 2.066, 13.979], [3.099, 2.362, 15.984], [0.055, 8.18, 17.651], [5.026, 6.603, 18.022], [1.708, 0.484, 15.908], [3.45, 5.414, 15.775], [3.496, 2.354, 17.989], [10.399, 7.586, 12.714], [1.661, 6.732, 17.931]]}, "structure_after_r2SCAN": {"cell_angstrom": [10.5, 10.5, 29.0], "elements": "O O O O O Si Si O Si Si Si Si O O O O O O Si O O O Si O Si Si O Si Si O O O O O O Si O O O O Si O O O O Si Si Si O O O Si Si Si O O O O O O O Si O O O Si O O Si Si O O Hf O O O Hf Hf O O O O Hf O O Hf O O Hf O Hf O O O Hf O O O O O Hf Hf O O O O O O O Hf O O O O O O O Hf Hf Hf Hf O O O O O Hf O O Hf Hf O O Hf Hf O O Hf Hf O Hf Hf O O Mg O Lu O Lu O O Mg O Mg O Lu O Lu O Mg O O", "tags": "000111011101001011000011101100111010001100010100101011000010011110001111122112112121112111222211122221122222211211121122211122222212112112111221111111111111111111", "positions_angstrom": [[0.65, 7.372, 8.896], [7.923, 1.244, 9.124], [8.606, 9.774, 6.112], [8.632, 8.94, 14.656], [2.804, 10.118, 11.284], [7.416, 7.263, 10.16], [7.054, 9.508, 6.554], [7.209, 6.204, 11.38], [8.168, 2.806, 9.522], [5.733, 5.93, 12.136], [3.577, 5.791, 7.486], [3.398, 9.685, 12.732], [9.646, 9.429, 8.419], [1.666, 3.479, 5.56], [6.269, 8.352, 10.369], [0.365, 2.667, 7.658], [8.937, 7.807, 10.427], [2.122, 6.967, 11.101], [6.63, 6.561, 7.29], [2.725, 1.775, 7.181], [2.504, 6.864, 6.887], [7.392, 6.573, 8.734], [9.207, 10.087, 15.583], [10.91, 9.746, 19.01], [6.613, 3.119, 12.214], [6.426, 0.661, 8.862], [5.727, 0.357, 10.283], [10.302, 2.343, 11.71], [10.016, 9.482, 6.851], [9.395, 3.806, 5.787], [9.561, 2.86, 10.359], [6.982, 3.197, 10.59], [4.941, 9.407, 12.412], [0.58, 0.2, 6.668], [7.486, 9.762, 12.172], [1.262, 1.297, 7.671], [8.175, 3.65, 8.1], [7.003, 2.709, 5.86], [5.838, 1.798, 12.775], [4.571, 6.117, 10.989], [0.353, 3.848, 6.511], [1.536, 0.612, 9.099], [5.041, 6.431, 7.578], [1.185, 1.598, 11.35], [3.737, 4.37, 6.741], [1.606, 7.27, 12.635], [5.783, 1.675, 6.17], [3.136, 2.977, 6.176], [7.913, 3.133, 13.128], [4.432, 2.27, 5.443], [8.801, 9.665, 17.168], [7.929, 3.869, 6.513], [3.054, 5.774, 10.51], [1.467, 0.19, 10.629], [6.676, 9.743, 8.127], [6.801, 7.912, 6.384], [5.627, 1.62, 7.804], [6.175, 0.134, 5.728], [5.837, 6.826, 13.437], [0.434, 5.36, 7.128], [0.163, 8.031, 6.434], [10.195, 8.496, 9.62], [0.379, 9.489, 10.684], [5.603, 4.357, 12.522], [2.662, 8.34, 13.29], [0.928, 6.899, 7.34], [2.892, 5.455, 8.918], [7.207, 5.324, 6.403], [6.118, 9.66, 11.345], [1.797, 4.321, 12.631], [2.487, 4.405, 11.187], [1.75, 5.779, 13.377], [8.947, 5.675, 15.843], [2.219, 0.477, 21.262], [10.963, 8.582, 23.272], [7.759, 4.547, 18.904], [3.941, 8.142, 18.048], [3.966, 1.894, 21.746], [8.567, 1.007, 15.153], [7.52, 9.668, 19.293], [7.468, 0.524, 23.217], [7.331, 6.932, 16.067], [10.964, 7.142, 21.749], [8.075, 3.87, 16.125], [3.254, 0.358, 13.847], [2.03, 5.647, 19.071], [5.715, 8.257, 21.458], [3.923, 6.573, 19.588], [2.499, 4.292, 15.588], [2.598, 9.548, 17.297], [5.716, 9.73, 22.847], [9.226, 5.729, 21.263], [3.965, 0.525, 23.218], [9.212, 8.255, 21.461], [5.739, 10.762, 19.108], [5.864, 1.484, 17.527], [10.843, 4.762, 16.003], [7.462, 8.583, 23.275], [5.715, 3.008, 21.455], [7.467, 5.773, 23.218], [5.716, 4.48, 22.846], [2.269, 10.741, 19.192], [7.454, 6.998, 19.496], [10.968, 5.774, 23.222], [3.966, 5.775, 23.22], [3.966, 8.585, 23.273], [9.226, 0.477, 21.263], [2.218, 5.727, 21.263], [10.968, 0.523, 23.22], [0.61, 2.836, 17.756], [9.212, 1.961, 17.787], [9.216, 3.006, 21.46], [9.41, 6.975, 17.529], [11.004, 6.937, 19.672], [2.193, 1.544, 17.721], [2.215, 8.255, 21.462], [0.766, 2.302, 15.761], [5.853, 5.562, 19.13], [3.964, 7.145, 21.747], [7.463, 7.144, 21.749], [2.216, 9.73, 22.848], [5.63, 9.291, 17.56], [7.414, 1.711, 19.608], [9.638, 1.395, 12.796], [5.72, 0.481, 21.262], [10.967, 3.333, 23.27], [9.216, 9.729, 22.848], [7.464, 3.334, 23.271], [2.218, 3.006, 21.458], [2.218, 4.479, 22.847], [9.291, 5.838, 19.213], [3.968, 3.333, 23.272], [11.023, 1.706, 19.618], [7.284, 2.884, 17.78], [7.465, 1.896, 21.747], [5.44, 3.941, 18.181], [2.464, 4.105, 17.78], [9.219, 4.479, 22.847], [7.325, 8.169, 17.683], [3.942, 9.454, 19.534], [9.165, 0.386, 19.098], [10.967, 1.892, 21.746], [5.717, 5.73, 21.261], [4.0, 1.564, 19.587], [5.582, 6.374, 15.295], [2.665, 3.435, 13.64], [8.578, 7.713, 12.993], [8.932, 5.849, 13.993], [9.494, 2.904, 14.543], [0.282, 3.692, 12.57], [10.724, 4.486, 18.943], [7.765, 0.875, 13.252], [10.844, 9.943, 15.743], [4.191, 2.145, 13.822], [3.631, 2.536, 15.751], [0.583, 8.461, 17.378], [5.505, 6.824, 17.646], [2.165, 0.679, 15.712], [3.872, 5.564, 15.568], [4.048, 2.608, 17.73], [10.624, 7.77, 12.748], [2.206, 7.008, 17.656]]}, "run_times": ["melt and quench of 2 cells with the learned potential PET-MAD, 64 runs (162 atoms): 2,270 to 4,951 s each on 4 vCPUs (AMD EPYC, Intel Xeon).", "r²SCAN relaxation, 128 runs (162 atoms): 87 to 965 s each on 16 vCPUs (AMD EPYC, Intel Xeon).", "HSE06 single point, 4 runs (162 atoms): 624 to 1,263 s each on 16 vCPUs (AMD EPYC, Intel Xeon)."]}